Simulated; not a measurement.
{"formula": "RbZrS2F", "space_group": "P2_1/m", "property": "lattice thermal conductivity", "of": {"temperature_K": 300}, "method": {"name": "the phonons' Boltzmann equation with three-phonon, four-phonon and isotope scattering, and wave-like tunnelling between branches, on forces from r²SCAN+rVV10", "program": "The DFT code, phono3py 4.13 and FourPhonon 1.3, with our own scripts for the force constants", "known_error": "In our test of r²SCAN near 300 K on 44 crystals that are bonded in three dimensions, it lay typically 13% above single crystals' measured values and 50% above polycrystals', and one in ten was off by a factor of 2."}, "notes": ["The crystal is taken as perfectly ordered, and any mixing of its elements on one kind of site, as in a solid solution, would usually lower the conductivity, and greatly if their masses differ widely.", "The conductivity is a mean over directions, for the perfect lattice as it is at 0 K, whether or not that survives to this temperature.", "The force constants were fitted to the forces in 142 randomly displaced supercells, with Born charges found by perturbation theory with r²SCAN.", "The strongest bonds set the cubic forces' share, which says little of a loosely held atom.", "The carriers' medians are weighted by the heat that each mode carries, and that of the free path needn't be the product of the other two. These medians follow whichever modes still carry the heat, so more scattering can raise them.", "The carriers' speed along a direction is only its part that way, and the figures that name no direction are of the mean.", "Branches are counted from the lowest at each wavevector.", "The phonons' mesh has 1,071 wavevectors, and a listed mode's share of the heat is that of all its equivalent wavevectors together. The modes nearest Γ also stand for the longer waves that the mesh misses, so their shares, and those of the lowest frequencies, depend on the mesh.", "Tunnelling between branches is in the conductivity, and is left out of the shares of the heat and of the medians.", "An element's sites are numbered in the order in which the structure lists them.", "Wavevectors q are in the reciprocal axes of the conventional cell.", "The remaining notes are on the crystal's structure and ground state.", "The gap in r²SCAN+rVV10 is typically 20 to 30% too narrow, by our tests."], "values": {"conductivity_W_per_m_K": 1.6, "conductivity_by_axis_W_per_m_K": {"a": 1.1, "b": 3.1, "c": 0.59}, "isotopically_pure_conductivity_W_per_m_K": 1.6, "conductivity_in_100_nm_grains_W_per_m_K": 1.4, "conductivity_by_axis_within_one_100_nm_grain_W_per_m_K": {"a": 0.85, "b": 2.8, "c": 0.49}, "frequency_below_which_heat_is_carried_in_100_nm_grains_cm-1": {"50%": 56, "90%": 255}, "percent_of_heat_by_the_lowest_three_branches_in_100_nm_grains": 48, "lattice_thermal_diffusivity_mm2_per_s": 1.0, "isochoric_heat_capacity_MJ_per_m3_K": 1.55, "heat_carriers": {"median_free_path_nm": 7.3, "median_speed_km_per_s": 2.1, "median_lifetime_ps": 3.8, "percent_of_heat_capacity_that_carries_half_the_heat": 2.8}, "heat_carriers_along_the_best_direction": {"median_speed_km_per_s": 2.0, "median_lifetime_ps": 3.1, "percent_of_heat_capacity_that_carries_half_the_heat": 2.8}, "heat_carriers_along_the_worst_direction": {"median_speed_km_per_s": 1.4, "median_lifetime_ps": 6.5, "percent_of_heat_capacity_that_carries_half_the_heat": 0.37}, "frequency_below_which_heat_is_carried_cm-1": {"50%": 49, "90%": 226}, "percent_of_heat_by_frequency_cm-1": {"0 to 50": 51, "50 to 100": 23, "100 to 150": 11, "150 to 200": 5, "200 to 250": 2, "250 to 300": 5, "over 300": 4}, "percent_of_heat_by_branch": {"1": 21, "2": 22, "3": 10, "4": 8, "5": 2, "6": 2, "7 to 30": 34}, "modes_that_carry_the_most_heat": [{"branch": 2, "at": "q = (1/9, 0, 0)", "equivalent_wavevectors": 2, "frequency_cm-1": 13, "speed_km_per_s": 2.6, "lifetime_ps": 62, "percent_of_heat": 1.6}, {"branch": 2, "at": "q = (0, 1/17, 0)", "equivalent_wavevectors": 2, "frequency_cm-1": 14, "speed_km_per_s": 2.7, "lifetime_ps": 50, "percent_of_heat": 1.6}, {"branch": 2, "at": "q = (1/9, 1/17, 0)", "equivalent_wavevectors": 4, "frequency_cm-1": 19, "speed_km_per_s": 2.4, "lifetime_ps": 36, "percent_of_heat": 1.5}, {"branch": 3, "at": "q = (1/9, 0, 0)", "equivalent_wavevectors": 2, "frequency_cm-1": 19, "speed_km_per_s": 3.8, "lifetime_ps": 26, "percent_of_heat": 1.5}, {"branch": 1, "at": "q = (0, 1/17, 1/7)", "equivalent_wavevectors": 4, "frequency_cm-1": 14, "speed_km_per_s": 2.3, "lifetime_ps": 29, "percent_of_heat": 1.1}, {"branch": 3, "at": "q = (0, 1/17, 0)", "equivalent_wavevectors": 2, "frequency_cm-1": 27, "speed_km_per_s": 4.4, "lifetime_ps": 11, "percent_of_heat": 1.0}, {"branch": 3, "at": "q = (1/9, 0, −1/7)", "equivalent_wavevectors": 2, "frequency_cm-1": 21, "speed_km_per_s": 3.2, "lifetime_ps": 20, "percent_of_heat": 1.0}, {"branch": 1, "at": "q = (1/9, 1/17, −1/7)", "equivalent_wavevectors": 4, "frequency_cm-1": 17, "speed_km_per_s": 2.3, "lifetime_ps": 24, "percent_of_heat": 0.9}], "heat_capacity_weighted_anharmonic_linewidth_percent_of_frequency": 3.7, "cubic_forces_at_classical_thermal_displacements_percent_of_harmonic": 21, "four_phonon_percent_of_heat_carrying_phonons_scattering": 15, "tunnelling_percent_of_conductivity": 11}, "structure": {"cell": {"a": 7.797, "b": 3.754, "c": 8.766, "beta": 108.17}, "sites": [["Rb", "2e", 0.1994, 0.25, 0.3003], ["Zr", "2e", 0.3321, 0.25, 0.823], ["S", "2e", 0.6525, 0.25, 0.3633], ["S", "2e", 0.6786, 0.25, 0.9688], ["F", "2e", 0.0629, 0.25, 0.7609]], "relaxed_in": "r²SCAN+rVV10", "starting_structure": "a calculated one from the Alexandria database"}, "ground_state": {"method": "r²SCAN+rVV10", "program": "dft", "energy_above_hull_meV_per_atom": 0, "magnetic_order": "none"}, "notes_on_the_results": {"notes": ["The conductivity would be 20% higher without four-phonon scattering, and 4% lower in the relaxation-time approximation.", "Our own correction for the longest sound waves, which phono3py's mesh samples poorly, gives 7% of the conductivity.", "The grains' walls are taken to scatter every phonon. The conductivity in grains includes 0.18 W/(m K) of tunnelling, which was calculated again with the walls' scattering added to the modes' widths. The values by axis within one grain include tunnelling.", "Tunnelling isn't calculated again for the mean values without four-phonon scattering and with one isotope of each element, but is held at 0.18 W/(m K).", "By the fitted force constants, the lowest optical mode at Γ is 31 cm⁻¹, with 29% of its kinetic energy on Zr, 28% on S (22% on S1), 22% on F and 21% on Rb; and the lowest mode of the waves that double the cell, at q = (1/2, 0, 0), is 15 cm⁻¹, moving the atoms mostly along c, with 39% of its kinetic energy on Zr, 30% on Rb and 25% on S (13% on S1 and 12% on S2). Under 40 cm⁻¹ the fit can be off by tens of cm⁻¹, and can hide a weak instability. A mode can be low because its atoms are heavy, so these shares needn't show which atom is held most loosely.", "A separate calculation of its harmonic spectrum, by frozen waves, found no imaginary mode at its own wavevectors."]}, "run_times": {"this_property": ["Drawing of randomly displaced supercells: 2 s on 4 vCPUs (AMD EPYC).", "r²SCAN+rVV10 single point, 82 runs: from 6 s (50 atoms, 4 k-points) to 30 s (40 atoms, 2×2×2 k-mesh) on 16 vCPUs (Intel Xeon), summing to 15 min.", "r²SCAN+rVV10 single point, 64 runs: from 14 s to 21 s (both of those: 40 atoms, 4 k-points) on 4 vCPUs, summing to 18 min.", "r²SCAN DFPT permittivity and Born charges with their ground state (10 atoms, 60 k-points, further k-points of its own for the field's response): 20 s on 16 vCPUs (Intel Xeon).", "phono3py and FourPhonon, phonon Boltzmann transport with three-phonon scattering and randomly sampled four-phonon processes, after a fit of force constants to given forces (10 atoms, 1,071 three-phonon q-points): 5.1 min on 16 vCPUs (AMD EPYC).", "Together these used 6.6 vCPU-hours."]}}